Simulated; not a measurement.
{"formula": "AcMo3(BO3)4", "space_group": "R32", "property": "refractive index and optical absorption", "method": {"name": "r²SCAN+U by independent particles, moved to HSE06's gap, without excitons, local fields, phonons or spin–orbit coupling", "program": "dft", "known_error": "We have no test on magnets, and in our tests on 54 other crystals with direct gaps over 1.2 eV, it missed the refractive index measured below the gap by 3% on average."}, "notes": ["In a magnet one shift for all transitions is crude, and those within an ion's own shell, which colour many such crystals, are missing. Its magnetic order, with its orbitals, has less symmetry than the given structure, and so adds to any difference between polarisations. Domains, or warmth, would average that part out.", "Spin–orbit coupling, which is left out, may change the gap and this spectrum.", "The onsets share the error of HSE06's gap. In our one test on a magnet of a 4d or 5d metal HSE06's gap was about 2 eV wider than the measured one, and in 44 magnetic insulators of 3d metals it missed by 0.7 eV on average.", "The remaining notes are on the crystal's structure and ground state.", "The gap in r²SCAN+U may be too narrow, but a U on Mo or W can also open a gap in a crystal that is really a metal.", "r²SCAN+U can choose the wrong magnetic order, or give one to a crystal that really has none."], "caution": "Some of these results are doubtful; see the notes after them.", "values": {"refractive_index_at_long_wavelengths": 1.96, "electronic_permittivity": 3.83, "refractive_index_at_589_nm": 2.0, "refractive_index_at_589_nm_by_polarisation": {"across c": 2.02, "along c": 1.94}, "birefringence_at_long_wavelengths": 0.075, "birefringence_at_589_nm": 0.081, "abbe_number": 31, "onset_of_direct_absorption_at_1_per_μm_eV": 4.1, "onset_above_band_gap_eV": 0.08, "onset_of_direct_absorption_at_10_per_μm_eV": 4.5, "direct_absorption_at_589_nm_per_μm": 0, "efficiency_of_an_ideal_solar_cell_0.5_μm_thick_by_direct_absorption_percent": 0.0}, "structure": {"cell": {"a": 9.932, "c": 8.074}, "sites": [["Ac", "3a", 0, 0, 0], ["Mo", "9d", 0.5548, 0, 0], ["B", "3b", 0, 0, 0.5], ["B", "9e", 0.4415, 0, 0.5], ["O", "9e", 0.5818, 0, 0.5], ["O", "9e", 0.8611, 0, 0.5], ["O", "18f", 0.0249, 0.2185, 0.1824]], "relaxed_in": "r²SCAN+U (U = 2.7 eV on Mo)", "starting_structure": "a calculated one from the Alexandria database"}, "ground_state": {"method": "r²SCAN+U", "program": "dft", "energy_above_hull_meV_per_atom": 29, "magnetic_order": "antiferromagnetic"}, "notes_on_the_results": {"notes": ["Every transition is moved down by 0.27 eV, which makes the least direct gap 4.03 eV, as in HSE06. That is also its band gap, to within 0.02 eV.", "The transition across r²SCAN+U's least direct gap is weak: its Kane energy 2|p|²/m is 0.03 eV, as a mean over polarisations (0.02 across c and 0.04 along c). The first transition at that point whose mean Kane energy is 1 eV or more lies 2.59 eV higher.", "Some polarisation reaches 1 per μm at 4.08 eV, and at 4.19 eV all of them do, a spread of 0.11 eV. By axis, it is first reached at 4.09 eV across c and 4.14 eV along c.", "Up to 11 eV, the mean ε₂, smoothed by 0.1 eV, has peaks of 1.3 at 4.7 eV and 4.5 at 7.4 eV.", "The order of its spins splits polarisations that the given structure makes alike, so the spread of the onsets is unsure, and the birefringence may owe something to that order.", "HSE06 can hold up moments and open a false gap in a compound of a 4d or 5d metal that is really a metal, as many ruthenates and molybdates are.", "The remaining notes are on the crystal's structure and ground state.", "In its magnetic order, a distortion shifts atoms by up to 0.01 Å, which is averaged out in the structure that is given.", "A U works against bonds between atoms of Mo or W, and favours moments in their place. In this crystal, atoms of Mo or W have moments, and their polyhedra share edges or faces. Not all such neighbours really bond. But if these do, their moments, their couplings and the gap may be false, and a form with shorter bonds may be more stable. An oxide may also seem much more stable than it is: of 36 with such moments, the U lowered the energy above the hull in 28, and by over 100 meV per atom in 11."]}, "run_times": {"this_property": ["HSE06 single point with band energies (40 atoms, 9 k-points, bands at 3 k-points, spin-polarised): 62 s on 32 vCPUs (AMD EPYC).", "PBEsol+U single point (40 atoms, 9 k-points, spin-polarised): 31 s on 4 vCPUs (Intel Xeon).", "HSE06 single point (40 atoms, 9 k-points, spin-polarised): 28 s on 32 vCPUs (AMD EPYC).", "r²SCAN+U single point with independent-particle optics, 2 runs (40 atoms, 100 k-points, spin-polarised): 3.0 min (1 k-point for the optics, 118 empty bands) and 43 min (160 empty bands, k·p interpolation between the k-points) on 16 vCPUs (Intel Xeon).", "Together these used 13 vCPU-hours."]}}